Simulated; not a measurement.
{"formula": "CaCrAs2O7", "space_group": "P2_1/c", "property": "relaxed structure and formation energy", "method": {"name": "r²SCAN+U (U = 1 eV on Cr)", "program": "dft", "known_error": "On oxides and halides with a U in our tests, it missed measured formation enthalpies by 0.03 eV per atom and volumes by 1% on average. Its competing phases and elements may have used any of our builds. Put on one zero, their energies agreed within 0.13 meV per atom in nine of ten, but about one magnetic run in fifty ended in another state."}, "notes": ["The hull is built from a list of measured and predicted phases of these elements, in the same method. Most of those were relaxed by a learned potential and then loosely by DFT, which in a few left the potential's cell as it was.", "The energies of the metals with a U, and of O₂, F₂ and Cl₂, each have a shift that is fitted to measured formation enthalpies.", "A label such as As1 counts that element's sites, in the structure's order.", "The formation energy is relative to fcc Ca, Cr's fitted energy, black As (not its usual form) and O₂'s fitted energy.", "In our tests on oxides, the gap in r²SCAN with a U missed measured ones by 0.5 eV on average, and was about as often too wide as too narrow.", "r²SCAN+U can choose the wrong magnetic order, or give one to a crystal that really has none."], "caution": "Some of these results are doubtful; see the notes after them.", "structure": {"cell": {"a": 7.405, "b": 9.036, "c": 9.456, "beta": 110.8}, "sites": [["Ca", "4e", 0.2453, 0.0647, 0.0809], ["Cr", "4e", 0.2863, 0.0552, 0.6743], ["As", "4e", 0.0731, 0.7379, 0.7592], ["As", "4e", 0.4686, 0.7078, 0.0377], ["O", "4e", 0.0559, 0.6361, 0.6079], ["O", "4e", 0.1321, 0.2336, 0.7031], ["O", "4e", 0.1512, 0.588, 0.269], ["O", "4e", 0.2435, 0.6443, 0.9135], ["O", "4e", 0.3693, 0.2028, 0.5487], ["O", "4e", 0.4681, 0.6193, 0.5961], ["O", "4e", 0.4968, 0.0824, 0.3246]], "relaxed_in": "r²SCAN+U (U = 1 eV on Cr)", "before_relaxation": {"source": "a calculated one from the Materials Project", "space_group": "P2_1/c", "cell": {"a": 7.506, "b": 9.192, "c": 9.58, "beta": 110.57}, "sites": [["Ca", "4e", 0.2487, 0.0654, 0.0668], ["Cr", "4e", 0.2838, 0.0497, 0.6764], ["As", "4e", 0.079, 0.7357, 0.7649], ["As", "4e", 0.4768, 0.706, 0.0427], ["O", "4e", 0.0659, 0.6369, 0.6112], ["O", "4e", 0.1268, 0.2294, 0.6969], ["O", "4e", 0.1516, 0.5875, 0.2793], ["O", "4e", 0.2519, 0.6404, 0.9184], ["O", "4e", 0.3547, 0.1913, 0.5385], ["O", "4e", 0.4822, 0.6158, 0.5883], ["O", "4e", 0.4971, 0.091, 0.311]]}}, "values": {"formation_energy_eV_per_atom": -2.007, "energy_above_hull_meV_per_atom": 113, "band_gap_eV": 1.56, "gap_is_direct": false, "least_direct_gap_eV": 1.58, "density_g_per_cm3": 3.97, "volume_Å3_per_atom": 13.44, "magnetic_order": "antiferromagnetic", "kind_of_order_is_decided_in_this_method": true, "net_moment_μB_per_formula_unit": 0.0, "dimensions_of_bonding": 3, "is_polar": false, "nearest_neighbours_Å": {"As–O": 1.66, "Cr–O": 2.02, "Ca–O": 2.31}, "neighbours": {"Ca": "8 O (6 at 2.31 to 2.46 and 2 at 3.10 to 3.17 Å) [3 more O at 3.67 to 3.70 Å]", "Cr": "5 O (4 at 2.02 to 2.05 and 1 at 2.36 Å) [distorted CrO₅ square pyramid]", "As1 and As2": "4 O at 1.66 to 1.77 Å [AsO₄ tetrahedron, angles 98 to 119°]", "O1": "1 As at 1.67 Å and 2 Ca at 2.36 and 2.40 Å", "O2, O5 and O7": "1 As at 1.68 Å, 1 Cr at 2.02 to 2.05 Å (As–O–Cr 121 to 136°) and 1 Ca at 2.36 to 2.46 Å", "O3": "1 As at 1.67 Å, 1 Cr at 2.03 Å (As–O–Cr 142°) and 1 Ca at 3.10 Å", "O4": "2 As at 1.76 and 1.77 Å (129° apart)", "O6": "1 As at 1.66 Å, 1 Ca at 2.31 Å and 1 Cr at 2.36 Å"}, "shortest_distances_of_other_pairs_Å": {"Ca–As": 3.41, "Ca–Cr": 3.53, "Ca–Ca": 3.6}, "lowest_mixture_of_other_formulas": [{"formula": "CaAs2O6", "space_group": "P-31m", "share_of_atoms": 0.409, "formation_energy_eV_per_atom": -2.034, "structure_is_from": "the Materials Project"}, {"formula": "Ca2As2O7", "space_group": "P-1", "share_of_atoms": 0.25, "formation_energy_eV_per_atom": -2.371, "structure_is_by_analogy": true}, {"formula": "CrAsO3", "space_group": "R-3", "share_of_atoms": 0.227, "formation_energy_eV_per_atom": -1.874, "structure_is_from": "our own calculations"}, {"formula": "Cr2O3", "space_group": "R-3c", "share_of_atoms": 0.114, "formation_energy_eV_per_atom": -2.375, "structure_is_from": "the Materials Project"}], "energy_above_that_mixture_meV_per_atom": 113}, "notes_on_the_results": {"notes": ["DFT reaches this structure both by itself and after a learned potential has taken the relaxation's first steps. No distortion of lower symmetry was looked for, except any that an order of spins or orbitals brings, so the crystal may be unstable against one.", "Through its 8 O, Ca shares edges with 2 Ca, 3 Cr and 1 As, and corners with 6 As. Through its 5 O, Cr shares edges with 3 Ca, and corners with 5 As. Through its 4 O, As1 shares corners with 4 Ca, 2 Cr and 1 As (As–O–As 129°). Through its 4 O, As2 shares an edge with 1 Ca, and corners with 2 Ca, 3 Cr and 1 As (As–O–As 129°).", "No other structure of this formula was found to lie lower.", "Occupations of the d shells' natural orbitals, out of 1 for each spin, with U = 1 eV on Cr: Cr, majority 0.99, 0.98 × 2, 0.94, 0.22 and minority 0.16, 0.07, 0.06, 0.04, 0.03.", "The electrons with a U may settle in several states, and this is the lowest that a search found in this cell.", "The band gap is indirect, from the zone-boundary point k = (0, 0, 0.5) to Γ. The least direct gap lies at Γ. Here k is in the reciprocal axes of the conventional cell."]}, "run_times": {"relaxation_and_ground_state": ["The learned potential PET-OMat, first guess at the structure, which DFT may not use (44 atoms): 14 s on 4 vCPUs (Intel Xeon).", "r²SCAN+U single point, 25 runs (spin-polarised): from 10 s (44 atoms, 20 k-points) to 4.1 min (44 atoms, 72 k-points) on 16 vCPUs, summing to 17 min.", "r²SCAN+U search for the lowest filling of the orbitals, 3 runs (44 atoms, 6 k-points, spin-polarised, light settings): 79 s to 3.8 min each on 4 vCPUs (Intel Xeon), summing to 8.1 min.", "r²SCAN+U relaxation, 2 runs (44 atoms, spin-polarised, 7 steps): 20 s (12 k-points) and 34 s (20 k-points) on 16 vCPUs.", "r²SCAN+U single point with band energies, 3 runs (44 atoms, 72 k-points, spin-polarised): from 61 s (bands at 17 k-points) to 2.4 min (bands at 54 k-points) on 16 vCPUs, summing to 4.5 min.", "Together these used 6.6 vCPU-hours."]}}